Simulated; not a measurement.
{"formula": "C5H7N2O3PZn", "space_group": "P2_1/c", "property": "band gap under pressure", "method": {"name": "r²SCAN+rVV10, from cells of slightly less and more volume with the shape and atoms relaxed, at 0 K", "program": "dft", "known_error": "In our tests of r²SCAN on nine mostly stiff crystals without moments, the gap's dE/d ln V was on average 1.0 eV from the measured one and its dE/dP 7 meV per GPa, though a soft crystal's error per GPa can be many times that."}, "notes": ["Its molecules, chains or layers are only weakly bound to one another, so the modulus, and any slope per GPa, is rough.", "The remaining notes are on the crystal's structure and ground state.", "The gap in r²SCAN+rVV10 is typically 20 to 30% too narrow, by our tests."], "caution": "Some of these results are doubtful; see the notes after them.", "values": {"gap_slope_with_pressure_meV_per_GPa": -30.0, "gap_slope_with_log_volume_eV": 0.57, "least_direct_gap_slope_with_log_volume_eV": 0.44, "hydrostatic_bulk_modulus_GPa": 18.9}, "structure": {"cell": {"a": 11.097, "b": 6.963, "c": 10.226, "beta": 111.78}, "sites": [["Zn", "4e", 0.1277, 0.0329, 0.2071], ["C", "4e", 0.2458, 0.6637, 0.1599], ["C", "4e", 0.3467, 0.5266, 0.1944], ["C", "4e", 0.3643, 0.6629, 0.862], ["C", "4e", 0.4562, 0.5512, 0.3127], ["C", "4e", 0.4658, 0.7096, 0.4006], ["P", "4e", 0.1494, 0.122, 0.9083], ["O", "4e", 0.0378, 0.0372, 0.7848], ["O", "4e", 0.1099, 0.165, 0.0342], ["O", "4e", 0.208, 0.199, 0.3688], ["N", "4e", 0.1412, 0.6459, 0.0405], ["N", "4e", 0.2567, 0.6817, 0.744], ["H", "4e", 0.0582, 0.7216, 0.0232], ["H", "4e", 0.1307, 0.5203, -0.012], ["H", "4e", 0.2498, -0.0146, 0.953], ["H", "4e", 0.3343, 0.096, 0.6257], ["H", "4e", 0.3655, 0.537, 0.9247], ["H", "4e", 0.4498, 0.2323, 0.0043], ["H", "4e", 0.4661, 0.5534, 0.6613]], "relaxed_in": "r²SCAN+rVV10", "starting_structure": "a measured one from the Crystallography Open Database"}, "ground_state": {"method": "r²SCAN+rVV10", "program": "dft", "energy_above_hull_meV_per_atom": 146, "band_gap_eV": 3.22, "magnetic_order": "none"}, "notes_on_the_results": {"notes": ["With 2% less and more volume (steps of 0.02 in ln V), and the shape and atoms relaxed, the pressure changes by +0.41 and −0.35 GPa, which is a bulk modulus of 18.9 GPa. Each 1% of volume changes a by 0.33%, b by 0.40% and c by 0.25%, and the angles too.", "The r²SCAN+rVV10 gap changes by −11 meV when squeezed and by +12 meV when stretched, so dE/d ln V is 0.57 eV and dE/dP is −30.0 meV per GPa.", "The least direct gap changes by −8 meV when squeezed and by +9 meV when stretched, so its dE/d ln V is 0.44 eV and its dE/dP is −23.4 meV per GPa.", "A slope of under 1 eV in the volume is within the method's error, so even its sign is unsure.", "The remaining notes are on the crystal's structure and ground state.", "Its volume ends 6% smaller than in the measured structure from which it began. The calculation leaves out thermal and zero-point expansion."]}, "run_times": {"this_property": ["r²SCAN+rVV10 relaxation in a fixed cell, 9 runs (76 atoms, 60 k-points): from 26 s (2 steps) to 2.0 min (9 steps) on 16 vCPUs, summing to 8.2 min.", "r²SCAN+rVV10 single point with band energies, 3 runs (76 atoms, 18 k-points, bands at 26 k-points): 11 to 14 s each on 16 vCPUs (AMD EPYC), summing to 38 s.", "Together these used 2.3 vCPU-hours."]}}